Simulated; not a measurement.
{"formula": "Mg3Te2Se", "space_group": "Cc", "property": "band gap", "method": {"name": "HSE06, without phonons or spin–orbit coupling, but for the values that name the coupling", "program": "dft", "known_error": "In our tests on 150 semiconductors to which it gave 1 to 4 eV, HSE06 missed the measured gap by 0.3 eV on average, and was up to about 1 eV too narrow in ionic ones."}, "notes": ["The change that spin–orbit coupling makes to the gap is from HSE06 made self-consistent with it.", "In our tests on 16 gaps under 4 eV, HSE06 with the coupling was 0.2 eV narrower than measured on average, and it can be 1 eV narrower in an ionic crystal."], "values": {"band_gap_eV": 3.2, "gap_type": "direct", "valence_top_at": "Γ", "conduction_bottom_at": "Γ", "least_direct_gap_eV": 3.2, "band_gap_with_spin_orbit_eV": 2.98, "least_direct_gap_with_spin_orbit_eV": 2.98}, "structure": {"cell": {"a": 7.672, "b": 13.301, "c": 7.658, "beta": 109.33}, "sites": [["Mg", "4a", 0, 0.0735, 0], ["Mg", "4a", 0.0055, 0.239, 0.5225], ["Mg", "4a", 0.0302, 0.416, 0.023], ["Te", "4a", 0.3851, 0.0843, 0.1393], ["Te", "4a", 0.3874, 0.254, 0.6392], ["Se", "4a", 0.3868, 0.4202, 0.1406]], "relaxed_in": "r²SCAN+rVV10", "starting_structure": "a calculated one from the Alexandria database"}, "ground_state": {"method": "r²SCAN+rVV10", "program": "dft", "energy_above_hull_meV_per_atom": 18, "band_gap_eV": 2.94, "band_gap_with_spin_orbit_eV": 2.75, "magnetic_order": "none"}, "run_times": {"this_property": ["HSE06 single point with band energies (12 atoms, 3×3×3 k-mesh, bands at 3 k-points): 38 s on 16 vCPUs (AMD EPYC).", "HSE06 single point (12 atoms, 18 k-points): 13 s on 16 vCPUs (AMD EPYC).", "HSE06+SOC single point (12 atoms, 18 k-points): 81 s on 16 vCPUs (AMD EPYC).", "Together these used 35 vCPU-minutes."]}}